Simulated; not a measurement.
{"formula": "Eu2ZnGe2OS6", "space_group": "P-42_1m", "property": "relaxed structure and ground state", "method": {"name": "r²SCANh", "program": "our DFT code", "in_general": "The crystal is relaxed with density functional theory in our DFT code, a plane-wave PAW code, using r²SCANh, a hybrid of r²SCAN with a tenth of exact exchange, with spin. DFT starts from a learned potential's guess (PET-MAD or PET-OMat) where that lies near the starting structure, and from the starting structure too where the guess goes far. A few collinear magnetic orders are tried wherever a moment survives, and the relaxation keeps the starting symmetry unless such an order lowers it. All this is at 0 K, for perfectly ordered crystals, without zero-point energy, spin–orbit coupling, a Hubbard U or long-range dispersion forces. Here r²SCAN relaxes each crystal first and searches its magnetic orders. r²SCANh then relaxes it again on a coarser k-mesh, and its energy is corrected to the usual mesh by the change that r²SCAN shows between the two. That leaves an error of about 2 meV per atom in an insulator, and up to 20 in a metal. Where both functionals give a crystal no moments and a gap of over 0.15 eV, and r²SCAN shows that the coarser mesh displaces its structure, that is corrected in the same way.", "caveats": ["With divalent europium a hybrid's gap can depend on the code. In HSE06, on the same structures of 18 such crystals, VASP's gap was 6 to about 75% narrower than that of our DFT code, with a median of 13%. The difference was mostly about 0.2 eV, so it matters most in narrow gaps. Our DFT code is probably nearer to HSE06's own result, since its all-electron and PAW gaps agreed within 3% in three such crystals, though no independent code has confirmed that."]}, "notes": ["Eu's 4f electrons are in the valence. Functionals often place such levels poorly, and we haven't tested r²SCANh on them."], "values": {"volume_Å3_per_atom": 22.6, "density_g_per_cm3": 4.43, "formation_energy_eV_per_atom": -1.455, "band_gap_eV": 1.19, "least_direct_gap_eV": 1.22, "magnetic_order": "ferromagnetic", "net_spin_moment_μB_per_formula_unit": 14.0, "largest_atomic_spin_moment_μB": 6.86}, "structure": {"cell": {"a": 9.382, "c": 6.162}, "sites": [["Eu", "4e", 0.8424, 0.6576, 0.0014], ["Ge", "4e", 0.8732, 0.3732, 0.5785], ["Zn", "2b", 0.5, 0.5, 0.5], ["S", "8f", 0.6756, 0.4374, 0.7468], ["S", "4e", 0.8656, 0.3656, 0.23], ["O", "2c", 0, 0.5, 0.6966]], "relaxed_in": "r²SCANh", "starting_structure": "a measured one from the Crystallography Open Database", "before_relaxation": {"space_group": "P-42_1m", "cell": {"a": 9.384, "c": 6.151}, "sites": [["Eu", "4e", 0.8422, 0.6578, 0.002], ["Ge", "4e", 0.8729, 0.3729, 0.5793], ["Zn", "2b", 0.5, 0.5, 0.5], ["S", "8f", 0.6759, 0.4372, 0.7482], ["S", "4e", 0.8651, 0.3651, 0.2311], ["O", "2c", 0, 0.5, 0.6976]]}}, "measured": ["The calculation began from the structure of COD 7249574 (Wang et al., CrystEngComm, 2024, doi:10.1039/D4CE01051E)."], "notes_on_the_results": {"notes": ["Relaxed Eu₂ZnGe₂OS₆: space group P-42_1m, 24 atoms in the primitive cell, 22.60 Å³ per atom, 4.43 g/cm³", "Neighbours: Eu has 1 O at 2.81 Å and 7 S at 3.03 to 3.11 Å. Ge has 1 O at 1.83 Å and 3 S (1 at 2.15 and 2 at 2.21 Å) [GeOS₃ tetrahedron, angles 100 to 117°]. Zn has 4 S at 2.32 Å [ZnS₄ tetrahedron, angles 98 to 116°]. S1 has 1 Ge at 2.21 Å, 1 Zn at 2.32 Å (Ge–S–Zn 111°) and 2 Eu at 3.03 and 3.05 Å. S2 has 1 Ge at 2.15 Å and 3 Eu (2 at 3.09 and 1 at 3.11 Å). O has 2 Ge at 1.83 Å (133° apart) and 2 Eu at 2.81 Å. The shortest Ge–Ge distance is 3.37 Å, Ge–Zn 3.73 Å and Eu–Ge 3.74 Å.", "Formation energy: −1.455 eV per atom, from distorted bcc Eu (space group Cmme, antiferromagnetic in the lowest state that our search found in r²SCANh), hcp Zn (space group P6_3/mmc), Ge (space group Fd-3m), O₂ molecules and orthorhombic S₈ (space group Fddd).", "Magnetism: undecided, since r²SCANh can't rank its best parallel and opposed orders. The results here are for the one that is ferromagnetic, with a net moment of 14.00 μB per formula unit (μ₀M = 0.602 T). The moments within atomic spheres, whose radii are about 0.4 of each atom's shortest bond and so grow with it, are Eu 6.86 μB. r²SCAN searched the magnetic orders from 11 collinear starts, and its best with opposed spins was then relaxed in r²SCANh too. In r²SCANh that lies within 0.1 meV per Eu of parallel spins, which is too little to rank them. In r²SCAN itself, the best order with opposed spins lies 0.3 meV per Eu below parallel spins. The parallel state has little or no gap there.", "r²SCAN had relaxed the crystal to 22.48 Å³ per atom.", "Band gap (r²SCANh): 1.19 eV, indirect, from Z to Γ. Both edges belong to the majority spin. The least direct gap within one spin is 1.22 eV, at Γ. On this structure r²SCAN's gap is 0.18 eV, and its least direct gap within one spin is 0.20 eV."]}, "run_times": {"this_calculation": ["The learned potential PET-OMat, first guess at the structure, which DFT may not use (24 atoms): 8 s on 4 vCPUs (Intel Xeon).", "Our DFT code, r²SCAN single point, 7 runs (spin-polarised): from 30 s (24 atoms, 8 k-points) to 92 s (24 atoms, 36 k-points, light settings) on 4 vCPUs (Intel Xeon), summing to 7.5 min.", "Our DFT code, r²SCAN single point, 15 runs (spin-polarised): from 14 s (24 atoms, 24 k-points, light settings) to 86 s (48 atoms, 18 k-points, light settings) on 16 vCPUs, summing to 9.1 min.", "Our DFT code, r²SCAN relaxation (24 atoms, 45 k-points, spin-polarised, 5 steps): 25 s on 16 vCPUs (AMD EPYC).", "Our DFT code, r²SCAN+U single point, 7 runs (spin-polarised): from 43 s (24 atoms, 16 k-points, light settings) to 1.7 min (48 atoms, 8 k-points, light settings) on 4 vCPUs (Intel Xeon), summing to 8.8 min.", "Our DFT code, r²SCAN+U single point, 8 runs (spin-polarised): from 10 s (48 atoms, 2×2×2 k-mesh, light settings) to 77 s (24 atoms, 72 k-points) on 16 vCPUs, summing to 3.7 min.", "Our DFT code, r²SCANh single point, 2 runs (24 atoms, spin-polarised): 68 s (16 k-points) and 76 s (8 k-points) on 16 vCPUs.", "Our DFT code, r²SCANh single point (48 atoms, 4 k-points, spin-polarised): 30 s on 32 vCPUs (AMD EPYC).", "Our DFT code, PBEsol+U single point, 2 runs (spin-polarised): 36 s (24 atoms, 8 k-points) and 41 s (48 atoms, 4 k-points) on 4 vCPUs (Intel Xeon).", "Our DFT code, r²SCANh single point (24 atoms, 8 k-points, spin-polarised): 6.4 min on 16 vCPUs (AMD EPYC).", "Our DFT code, r²SCANh single point (48 atoms, 4 k-points, spin-polarised): 5.1 min on 32 vCPUs (AMD EPYC).", "Our DFT code, r²SCANh relaxation (48 atoms, 4 k-points, spin-polarised, 5 steps): 1.8 min on 32 vCPUs (AMD EPYC).", "Our DFT code, r²SCANh relaxation (24 atoms, 8 k-points, spin-polarised, 5 steps): 2.4 min on 16 vCPUs (AMD EPYC).", "Our DFT code, r²SCAN single point with band energies, 2 runs (24 atoms, 72 k-points, spin-polarised): 38 s (bands at 17 k-points) and 69 s (bands at 34 k-points) on 16 vCPUs (AMD EPYC).", "Our DFT code, r²SCANh single point with band energies (24 atoms, 16 k-points, bands at 2 k-points, spin-polarised): 1.9 min on 16 vCPUs (AMD EPYC).", "Together these used 13 vCPU-hours."]}}